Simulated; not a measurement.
{"step": "AlCl3* + ScCl3* → AlCl4* + ScCl2*", "face": "Al₃Sc(111)", "about": "Part of a network of reactions for the thermal atomic layer deposition of Al3Sc on itself. The slab was cut from the crystal at rev-vdW-DF2's lattice (a = 4.094 Å), and is 7.3 Å thick, with its lowest 50% of atoms held and Al and Sc outermost. In rev-vdW-DF2 it had the lowest surface energy of 9 endings of 5 low-index faces that aren't polar, each in its smallest cell, at chemical potentials midway between those of the film's equilibria with its two neighbouring solids. In rev-vdW-DF2's tests of this slab with Cl, CO and an adatom, a finer k-mesh than the energies' moved an energy of adsorption by up to 0.03 eV (2.3%), a wider cell (where the site was the same) by 0.04 eV (2.8%), and more held layers by 0.11 eV (7.6%), where the percentages are of those energies' mean size.", "method": "Plane-wave PAW DFT in our DFT code. rev-vdW-DF2 made the structures and vibrations, from starts that learned potentials proposed, and r²SCAN+rVV10, optB88-vdW and RPBE are single points on those structures. optB88-vdW is close kin to rev-vdW-DF2, so their agreement shows little, and RPBE has no dispersion, so it binds large fragments too weakly. A star marks what is adsorbed. Each fragment is alone in its cell on a clean face, where a film that grows is crowded and rough. Energies are electronic, with no zero-point energy unless they say so. The slab is Al48Sc16, with its lowest 32 atoms held, in a cell of 1.16 nm² by 25 Å, with a dipole correction. Its k-mesh is 2×2 shifted for structures and 3×3 shifted for energies, which are extrapolated from a Gaussian smearing of 0.2 eV. Each energy had a search for lower electronic states. rev-vdW-DF2's also tested for a magnet, and the other methods have spin only where it found one. Wavenumbers are with the slab held still, so by the reduced mass the stretch of a bond to one of its atoms is too low, by up to about half where that atom is much the lighter. Reactants and products are each at their lowest found, and apart, from runs that aren't among those timed here. For a metal complex that any cycle doses, a whole silane, H2, O2, O3 and N2O, that is only among the forms in which it lands from the gas. Atoms count as bonded within 1.22 times the sum of their covalent radii plus 0.1 Å, and hollows of different stacking aren't told apart.", "search": "The learned potential PET-MAD began 18 scans and 40 guesses with the bonds half made, and refined the lowest, which it also tried at 24 other places. Another learned potential climbed from 32 copies of the lowest tops. DFT tried 1 of the lowest paths, and a lower one may exist. Moves between sites and conformers are taken to be faster than the step. One calculator jumped between all these structures, which is the likely cause of any warning on its trajectory's energy.", "known_errors": ["Against 15 barriers of small molecules on Ru, Rh, Ir and NiAl, derived from measurements (three are those of functionals that match molecular beams, one of them RPBE), the mean absolute error was 0.41 eV (46% of the mean size) in rev-vdW-DF2, 0.50 (55%) in r²SCAN+rVV10, 0.35 (39%) in optB88-vdW and 0.16 (18%) in RPBE. On average rev-vdW-DF2 put the 7 from the gas 0.56 eV (77%) too low, the 5 splittings on the surface 0.29 eV (31%) too low and the 3 recombinations 0.28 eV (22%) too high. In rev-vdW-DF2, 29 differences between them of over 0.2 eV (0.87 on average) were 58% off, and 86% had the right sign. So rev-vdW-DF2 missed our pass mark (0.2 eV and 25%, with differences under 50% off and 85% right in sign). RPBE met it. Trends between faces are barely tested. No measured case had a halogen, a precursor or a large ligand, or was on Mo or a silicide.", "In all 26 whole reactions that were checked against tabulated enthalpies (of metal halides, carbonyls and RuO₄), all four methods put the way from the gaseous precursor to the film too far uphill, by a mean 1.6 to 1.9 eV a molecule (47% to 57% of the mean size). Their spread doesn't show this error, and how it's shared among the steps is unknown.", "A random 162 steps were searched again on PET-MAD alone, about three times as hard and from another seed. In rev-vdW-DF2 its top was over 0.1 eV lower (about 14% of a typical barrier) in 24, and that much higher in 11. Only 10 of the lower ones were converged saddles that lead to the products, and those were at most 0.5 eV lower.", "As a test of the program alone, VASP made r²SCAN+rVV10 single points on the same structures for 1099 steps of smaller fragments without spin. Its barriers differed from our DFT code's by a mean 0.004 eV (0.6% of their mean size), and by at most 0.03."], "outcome": "On the lowest proposed path DFT couldn't converge this step's saddle, so the barrier is only an estimate, which may be too high or too low. The top is no stationary point: DFT relaxed it with its reacting coordinates held where PET-MAD's path was highest, and with springs on any other bond within the adsorbate that was about to part. ", "reaction_energy_eV": {"rev-vdW-DF2": 1.28, "r²SCAN+rVV10": 1.32, "optB88-vdW": 1.25, "RPBE": 1.12, "range": "0.20 eV, 16% of their mean size (0.07 eV without RPBE)", "signs": "agree"}, "in_rev-vdW-DF2": {"apart": {"AlCl3*": "Al to 2 Al and 1 Sc; Cl to 1 Al and 1 Sc; Cl to 1 Sc", "ScCl3*": "Sc to 3 Al; Cl to 1 Sc (×3)", "AlCl4*": "Cl to 1 Al; Cl to 1 Sc", "ScCl2*": "Sc to 3 Al and 2 Sc; Cl to 1 Sc (×2)"}, "at_the_top": {"bonds_to_the_slab_Å": {"Al1–Al(s)": [2.69], "Al1–Sc(s)": [3.23], "Cl2–Al(s)": [2.6], "Cl2–Sc(s)": [2.65], "Sc5–Al(s)": [2.86, 2.9, 2.94], "Cl6–Sc(s)": [2.61], "Cl7–Sc(s)": [2.61], "Cl8–Sc(s)": [2.59]}, "own_bonds_Å": {"Al1–Cl2": 2.53, "Al1–Cl3": 2.13, "Al1–Cl4": 2.25, "Cl4–Sc5": 2.6, "Sc5–Cl6": 2.49, "Sc5–Cl7": 2.63, "Sc5–Cl8": 2.61}, "bader_charge_e": -1.53, "bader_charges_e": {"Al1": 1.46, "Cl2": -0.82, "Cl3": -0.8, "Cl4": -0.78, "Sc5": 1.6, "Cl6": -0.71, "Cl7": -0.75, "Cl8": -0.72}, "work_function_eV": {"clean": 4.43, "with_it": 5.12}, "d_band_centre_of_the_bonded_atoms_when_clean_eV": 1.95, "largest_move_of_a_slab_atom_Å": 0.34, "wavenumbers_cm-1": "60i 44 47 55 60 75 78 94 110 116 127 136 149 154 162 180 189 201 215 236 249 280 377 480", "structure_Å": "Al1 0.00 0.00 2.32; Cl2 -0.68 -2.42 2.05; Cl3 -1.54 0.68 3.62; Cl4 1.73 -0.67 3.60; Sc5 3.48 0.55 2.11; Cl6 5.55 1.83 2.60; Cl7 1.61 2.37 2.50; Cl8 4.52 -1.83 2.26; Sc(s) 0.68 2.20 0.06; Al(s) -0.92 -0.13 -0.21; Sc(s) -2.21 -2.75 -0.08; Al(s) 0.72 -2.88 -0.10; Al(s) 3.50 2.18 -0.30; Al(s) 4.94 -0.23 -0.31; Al(s) 2.02 -0.34 -0.18; Sc(s) 6.32 2.18 0.13; Sc(s) 3.59 -2.74 0.02"}}, "notes": ["Past the top further bonds part, to give AlCl3* + ScCl2* + Cl*, so the path doesn't end at the equation's products, and any backward rate follows only from detailed balance. ", "In rev-vdW-DF2, r²SCAN+rVV10, optB88-vdW, RPBE the top lies below the reactants or the products, so the barrier is only the rise to the higher of those."], "run_times": ["a search for a fragment's poses with the learned potential PET-MAD (68 atoms): 628 s on 16 vCPUs (AMD EPYC).", "a search for a step's saddles with the learned potential PET-MAD (72 atoms): 1,740 s on 16 vCPUs (AMD EPYC).", "rev-vdW-DF2 search for a saddle and its ends in our DFT code, with the learned potential PET-MAD choosing the steps (72 atoms): 838 s on 16 vCPUs (AMD EPYC).", "rev-vdW-DF2 relaxation of a slab in our DFT code (64 atoms): 17 s on 16 vCPUs (AMD EPYC).", "rev-vdW-DF2 single point on a slab in our DFT code, with a search for lower electronic states, 3 runs (64 to 72 atoms): 14 to 189 s each on 16 vCPUs (AMD EPYC).", "r²SCAN+rVV10 single point on a slab in our DFT code, with a search for lower electronic states, 2 runs (64 to 72 atoms): 59 to 158 s each on 16 vCPUs (AMD EPYC).", "optB88-vdW single point on a slab in our DFT code, with a search for lower electronic states, 2 runs (64 to 72 atoms): 23 to 42 s each on 16 vCPUs (AMD EPYC).", "RPBE single point on a slab in our DFT code, with a search for lower electronic states, 2 runs (64 to 72 atoms): 12 to 32 s each on 16 vCPUs (AMD EPYC).", "searches for saddles and their ends with a learned potential, and not DFT (72 atoms): 18 s on one shared H100.", "rev-vdW-DF2 force constants of an adsorbate by finite differences in our DFT code, 2 runs (72 atoms): 260 to 324 s each on 16 vCPUs (AMD EPYC)."]}